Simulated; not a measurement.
{"formula": "TiIrCuSn", "space_group": "F-43m", "property": "Mössbauer parameters", "of": {"nucleus": "119Sn"}, "method": {"name": "r²SCAN", "program": "dft", "known_error": "In our tests its isomer shifts missed 27 measured ones by 0.12 mm/s on average, and its splittings were typically a quarter off, and too large for tin(II)."}, "notes": ["The parameters are for atoms at rest. Velocities are for the γ ray of 23.87 keV.", "The isomer shift is against CaSnO₃ or SnO₂, from the density at the nucleus by a straight line that is fitted to the measured shifts of 27 sites. How well it ranks similar crystals hasn't been tested.", "The values leave out spin–orbit coupling.", "The remaining notes are on the crystal's structure and ground state.", "In an intermetallic compound, boride, carbide or silicide of a transition metal, the gap in r²SCAN can be too wide as well as too narrow."], "structure": {"cell": {"a": 6.284}, "sites": [["Ti", "4a", 0, 0, 0], ["Ir", "4c", 0.25, 0.25, 0.25], ["Cu", "4d", 0.75, 0.75, 0.75], ["Sn", "4b", 0.5, 0.5, 0.5]], "relaxed_in": "r²SCAN", "starting_structure": "a calculated one from the Open Quantum Materials Database"}, "values": {"sites": {"Sn": {"isomer_shift_mm_per_s": 1.12, "quadrupole_splitting_mm_per_s": 0}}}, "ground_state": {"method": "r²SCAN", "program": "dft", "energy_above_hull_meV_per_atom": 107, "magnetic_order": "none"}, "notes_on_the_results": {"notes": ["By Löwdin's projections, Sn's valence shell holds 1.35 s and 3.29 p electrons. These counts move charge from anions to cations, so they compare only between sites with like neighbours, and to about 0.03 electron. In a few test crystals an s electron was worth about +3.6 mm/s of shift, and a p electron −0.4."]}, "run_times": {"this_property": ["r²SCAN single point with electric field gradients (4 atoms, 9×9×9 k-mesh): 12 s on 4 vCPUs (Intel Xeon).", "r²SCAN single point (4 atoms, 9×9×9 k-mesh): 9 s on 4 vCPUs (Intel Xeon).", "Together these used 84 vCPU-seconds."]}}